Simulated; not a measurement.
{"formula": "BaAlGe", "space_group": "P-6m2", "property": "surface energy and work function", "of": {"face": "(0 0 0 1)", "terminations": ["Ba, with AlGe at 2.60 Å beneath it as cut", "AlGe, with Ba at 2.60 Å beneath it as cut"]}, "method": {"name": "r²SCAN on a slab", "program": "dft", "known_error": "In our r²SCAN tests, work functions were 0.2 eV too low on average and up to 0.7 (37 faces of 16 crystals), and five elements' mean surface energies within 21% of measurement; compounds' are untested."}, "notes": ["Those differ slightly, which adds to the error of any difference between the runs, and can by itself fail a check.", "The surface stress is rough: in our test on one face of a metal, it went from 0.8 to 1.9 N/m with the mesh and the thickness.", "The cut breaks 18.3 Ba–Al (3.62 Å) and 18.3 Ba–Ge (3.62 Å) bonds per nm², for the two new faces together.", "The slab's two sides differ, so its energy and stress are their means, and any pair of numbers is in the order of the terminations.", "The slab is bare and stoichiometric. A learned potential (PET-OMat) chose its cut and starting positions, from which r²SCAN relaxed it, with its middle held. A reconstruction may have been missed, and no other thickness was tried."], "structure": {"cell": {"a": 4.352, "c": 5.206}, "sites": [["Ba", "1a", 0, 0, 0], ["Al", "1d", "1/3", "2/3", 0.5], ["Ge", "1f", "2/3", "1/3", 0.5]], "relaxed_in": "r²SCAN", "starting_structure": "a calculated one from the Materials Project", "slab": {"atoms": 9, "thickness_A": 15.6, "surface_cell": {"a": 4.35, "b": 4.35, "gamma": 120.0}}}, "values": {"mean_surface_energy_J_per_m2": 0.81, "work_function_eV": [2.68, 4.55], "mean_tensile_surface_stress_averaged_over_directions_N_per_m": 0.8, "outer_atoms_move_out_from_slab_middle_A": [{"Ba": -0.1}, {"Al": 0.18, "Ge": -0.14}]}, "ground_state": {"method": "r²SCAN", "program": "dft", "energy_above_hull_meV_per_atom": 0, "magnetic_order": "none"}, "notes_on_the_results": {"notes": ["Another cut of this face gives 0.89 J/m²."]}, "run_times": {"this_property": ["The learned potential PET-OMat, first guess at the structure, which DFT may not use (3 atoms): 11 s on 4 vCPUs (AMD EPYC).", "The learned potential PET-OMat, screening and relaxations of candidate slabs, 3 runs (at most 112 atoms): from 18 s (1 face) to 74 s (12 faces) on 16 vCPUs, summing to 1.9 min.", "r²SCAN relaxation in a fixed cell, 4 runs (cell with vacuum, 5 steps): from 8 s (9 atoms, 81 k-points) to 44 s (18 atoms, 45 k-points) on 16 vCPUs (AMD EPYC), summing to 2.0 min.", "r²SCAN single point, 3 runs: from 15 s (6 atoms, 1,352 k-points) to 38 s (15 atoms, 104 k-points, cell with vacuum) on 16 vCPUs (AMD EPYC), summing to 90 s.", "r²SCAN single point, 4 runs: from 13 s (3 atoms, 13×13×13 k-mesh) to 62 s (3 atoms, 2,288 k-points) on 4 vCPUs (AMD EPYC), summing to 2.4 min.", "r²SCAN single point (18 atoms, 104 k-points, cell with vacuum): 55 s on 16 vCPUs (AMD EPYC).", "Together these used 1.9 vCPU-hours.", "These runs were for 4 cuts of its faces together."]}}